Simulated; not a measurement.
{"formula": "La2Ti3O9", "space_group": "C2/m", "property": "point defect", "of": {"defect": "O vacancy", "site": ["O", "2c", 0, 0, 0.5]}, "method": {"name": "DD-RSH-CAM supercell at one k-point, with the atoms held where r²SCAN left them after a search in PBEsol, and corrected for its size", "program": "VASP 6.6.1, with our DFT code for the band gap and the permittivities, and pydefect 0.10.1 for the correction", "known_error": "Seven anion vacancies' levels were 0.2 eV from measured ones on average."}, "notes": ["A shallow level's depth isn't the hybrid's own, since the model takes its mass and permittivity from the study in r²SCAN.", "The remaining notes are on the crystal's structure and ground state.", "The gap in r²SCAN is typically 20 to 30% too narrow, by our tests."], "caution": "Some of these results are doubtful; see the notes after them.", "values": {"host_band_gap_eV": 4.48, "stable_charges": [2, 1, 0], "further_charges_may_be_stable": true, "transition_levels": [{"charges": "+2/+1", "above_valence_band_eV": 4.48, "below_conduction_band_eV": 0.0, "kind": "shallow donor"}, {"charges": "+1/0", "above_valence_band_eV": 4.48, "below_conduction_band_eV": 0.0, "kind": "shallow donor"}]}, "structure": {"cell": {"a": 16.408, "b": 5.463, "c": 9.528, "beta": 125}, "sites": [["La", "2a", 0, 0, 0], ["La", "2d", 0, 0.5, 0.5], ["La", "4i", 0.1683, 0, 0.5017], ["Ti", "4i", 0.0907, 0, 0.76], ["Ti", "4i", 0.2477, 0, 0.2323], ["Ti", "4i", 0.4182, 0, 0.7553], ["O", "2b", 0, 0.5, 0], ["O", "2c", 0, 0, 0.5], ["O", "4i", 0.1543, 0, 0.9972], ["O", "4i", 0.3293, 0, 0.5001], ["O", "8j", 0.0083, 0.242, 0.2669], ["O", "8j", 0.1591, 0.2511, 0.7263], ["O", "8j", 0.1665, 0.2397, 0.2588]], "relaxed_in": "r²SCAN", "starting_structure": "a calculated one from the Materials Project"}, "ground_state": {"method": "r²SCAN", "program": "our DFT code", "energy_above_hull_meV_per_atom": 31, "magnetic_order": "none"}, "notes_on_the_results": {"notes": ["The perfect crystal gains by a distortion that a defect or a carrier set off in another calculation, so it is probably unstable at 0 K, and these numbers are for the undistorted form.", "Charges from +2 to 0 were calculated, in a supercell of 84 atoms whose images lie 9.5 Å apart. There, at one mean-value k-point, away from Γ, VASP relaxed eight defect structures with PBEsol, and then, with r²SCAN, the best at each charge that the defect held. A relaxation stops, often at its first step in the second functional, once it is predicted to gain under 4 meV more in the first or 8 meV in the second, and that gain is counted. One that runs out of steps may have up to 50 meV left. The size correction (after Kumagai and Oba) uses a static permittivity taken as 156 to over 200 by axis. In our DFT code's perturbation theory with r²SCAN a polar vibration is imaginary, at 82i cm⁻¹, so the crystal has no static permittivity of its own, and that vibration is taken as real and very soft. Of three sites it is on the one that is lowest at a charge of +2, by 0.58 and 1.01 eV in PBEsol. Its other charges were started only there, and on another site its levels may differ. Of the seven sites that O has, only three were calculated.", "VASP then ran DD-RSH-CAM on two of the defect's structures and on the perfect cell, with the atoms held. Those are the states that were stable in r²SCAN or might become so, and the hybrid hasn't tested any other charge. The valence-band top is the perfect cell's highest level, moved by r²SCAN's step from its k-point to the true top, and the gap of 4.5 eV is DD-RSH-CAM's by our DFT code. DD-RSH-CAM's share of exact exchange falls from 100% at short range to 17% at long range, which is the inverse of the crystal's electronic permittivity, and is half way between at 0.3 Å. Where a band edge is made of d levels whose shell isn't full, DD-RSH-CAM's gap can be far too wide: by 1 to 3 eV in the monoxides from MnO to NiO (Liu et al., 2020, J. Phys.: Condens. Matter 32, 015502). In our tests it is 0.7 eV too wide in TiO₂, whose shell is empty, and in LiCoO₂, whose cobalt has no moment, it is 6.5 eV where HSE06 gives 4.2.", "As the Fermi level rises through the gap, the defect's charge goes from +2 to +1, then 0. (+2/+1) is shallow: no deeper state of its electron was found, and a hydrogen-like model with a calculated band mass of 0.75 free-electron masses binds it by under 0.01 eV. (+1/0) is shallow: no deeper state of its electron was found, and a hydrogen-like model with a calculated band mass of 0.75 free-electron masses binds it by under 0.01 eV. No negative state was found to be stable in the gap.", "Counting from the valence-band top, the study from r²SCAN's energies, in HSE06's gap of 3.6 eV, has (+2/+1) shallow, under 0.01 eV from the conduction-band bottom by a hydrogen-like model; (+1/0) shallow, under 0.01 eV from the conduction-band bottom by a hydrogen-like model.", "At a charge of +2, its 2 nearest Ti (at first 2.03 Å away) move about 0.1 Å outwards.", "In DD-RSH-CAM some of the charge is in a band at a charge of +1, so that state is left out.", "No run was made at a negative charge, since the search stops where PBEsol shows no level of the defect's own for more electrons, so such a state isn't ruled out.", "These further numbers aren't settled. A state at a charge of +1 isn't counted, since some of the charge is in a band. If it is counted, then by DD-RSH-CAM's own states, at +2 and +1, (+2/+1) lies 0.09 eV below the conduction-band bottom. The energy of so spread an electron depends on the cell. At its one k-point, the perfect crystal's lowest empty level lies 0.25 eV above the conduction-band bottom, and the electron gains up to 0.30 eV by exchange with itself.", "Another form of this crystal is 1 meV per atom lower, so this one may be unstable to a distortion that this supercell can't hold."]}, "run_times": {"this_property": ["Our DFT code, r²SCAN DFPT permittivity and Born charges with their ground state (28 atoms, 45 k-points, further k-points of its own for the field's response): 65 s on 16 vCPUs (AMD EPYC).", "Our DFT code, RPA@r²SCAN dielectric matrix at one q-point with its ground state (28 atoms, 3 k-points, 1,459 empty bands, 150 eV screening cutoff): 48 s on 16 vCPUs (AMD EPYC).", "Our DFT code, DD-RSH-CAM single point (28 atoms, 36 k-points): 3.1 min on 16 vCPUs (AMD EPYC).", "Our DFT code, DD-RSH-CAM's screened stand-in single point with band energies (28 atoms, 36 k-points, bands at 3 k-points): 4.8 min on 16 vCPUs (AMD EPYC).", "Our DFT code, r²SCAN single point (28 atoms, 36 k-points): 14 s on 4 vCPUs (Intel Xeon 6975P-C).", "Our DFT code, HSE06 single point with band energies (28 atoms, 36 k-points, bands at 3 k-points): 5.5 min on 16 vCPUs (AMD EPYC).", "Our DFT code, r²SCAN single point with band energies (28 atoms, 72 k-points, bands at 4 k-points): 16 s on 16 vCPUs (Intel Xeon).", "Our DFT code, r²SCAN DFPT Γ-point phonons, permittivity and Born charges with their ground state (28 atoms, 45 k-points, further k-points of its own for the field's response): 7 s on one H100 GPU.", "pydefect, finite-size charge corrections, 9 runs: 2 to 4 s each on 4 vCPUs, summing to 23 s.", "Its runs, timed or not, include those on the perfect crystal, and the semilocal search for the defect's structures."]}}